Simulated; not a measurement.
{"stack_from_the_bottom_up": "Rh(111) | 7 atomic planes of Ti(0001) | Rh(111)", "subject": "The electrical resistance and the adhesion of a thin crystalline layer between two conductors, as at the floor of a via in a chip's wiring.", "series": ["Conductors on both sides of 7 atomic planes of Ti(0001) (what changes is the conductor, and with it the match of the lattices)", "Films of Ti(0001) between two crystals of Rh(111) (what changes is the film's thickness)"], "method": {"structure": "Plane-wave PAW r²SCAN in our DFT code, at 0 K, with a smooth cutoff centred on 450 eV and no spin–orbit coupling. The slab has 251 atoms and 99 Å², with vacuum beyond it and a dipole correction. Its crystals share one plane lattice, at which each bulk was relaxed along the normal. Each lead's outer planes keep that bulk's spacing, and the upper ones move as one block. The rest was relaxed with 8 k-points in the plane and 0.2 eV of Gaussian smearing, without spin.", "search": "The learned potentials PET-MAD-XS and PET-MAD proposed forms, in 360 relaxations and short anneals. Those varied each crystal's translation and twin, and the number of each lead's atoms at its face (by whole formula units), which come from or go to its bulk. 2 of 2 independent searches ended within 0.01 J/m² of PET-MAD's lowest. r²SCAN relaxed 6 forms, and the lowest that kept both leads' crystals whole is given. The faces, their terminations and orientation, and the repeat were chosen, and not searched. The interfaces were kept sharp, so mixing and reaction weren't tried.", "resistance": "Landauer transmission at zero bias between two semi-infinite perfect crystals, from plane-wave PAW DFT in our DFT code, in r²SCAN, PBEsol and LAK (the meta-GGA of Lebeda, Aschebrock and Kümmel), all on one structure. The junction's potential comes from a slab of 411 atoms, with about 15 Å or more of each crystal, k-points that span 38 Å or more, a Gaussian smearing of 0.1 eV and no search for lower electronic states. Each crystal's potential comes from a bulk run of its own. The plane waves fade out smoothly around 450 eV in r²SCAN, 360 eV in PBEsol and 570 eV in LAK. The conductance per area, G, is averaged over the electrons' energies at 300 K, with the atoms at rest, and is summed over 52 inequivalent k-points in r²SCAN, on a fixed mesh of 10×10. With G₁ and G₂ the perfect crystals' ballistic conductances, the specific resistance is 1/G − (1/G₁ + 1/G₂)/2, a formula that takes the arriving electrons' directions to be randomised. 1 fΩ m² is 10⁻¹⁵ Ω m².", "adhesion": "The work of adhesion parts two materials. A bare lead is left with a perfect, pure face, for which any atoms come from or go to its bulk, and a film stays on its other side. The stack has the same layers from both ends, so only its upper side was parted. Each half keeps the stack's plane lattice, and was shaken and relaxed by r²SCAN, with no search for reconstructions. The energies are single points with 16 k-points and 0.15 eV of smearing, extrapolated to none, each with a search for lower electronic states, which tries other magnetic orders in r²SCAN only. PBEsol and RPBE use r²SCAN's structures, scaled evenly to their own mean volume of the two leads."}, "checks_and_errors": {"resistance": "This method missed its lab check. On sharp joins of 27 pairs of elemental metals, the main method differed from the resistances measured in cold, mostly sputtered multilayers by a factor of 1.8 on average, with 16 too high, and several off by over threefold. A magnet counted by a quarter of the sum of its two spins' resistances. Without the 4 pairs that mix most in those samples the mean factor was 1.6. Where two pairs' measurements differ by over 75%, it ordered them rightly 83% of the time. Through a layer of h-BN it was many orders of magnitude under the one measurement, whose transferred sheet may not have been in clean contact. We found no usable measurement for a conducting liner, a residue or a compound's join. As a second code, SIESTA with TBtrans repeated 88 of our smaller junctions in PBEsol, on the same structures and by the same formula. Of those, 53 had a liner or residue, and 81 were drawn at random. It gave no result on 2 more. It hadn't finished 2 more. Our DFT code's whole resistance differed from SIESTA's by a median 1.9%, and by at most 17%.", "adhesion": "Works of adhesion missed our lab check, on 12 similar pairs, nearly all with Cu. Clean cells at 0 K differed from the measurements, most of which were made hot, by 99% of their size on average (10 too high).", "our_tests_of_these_stacks": "In 12 stacks, longer leads with refined k-points moved the resistance by under 4%, but by 9% through graphene. In eight, denser k-points moved the work by under 1%. Relaxing 4 Å more of each lead moved the work by up to 3%, and the resistance by up to 4% in six joins and by 5, 9 and 21% through three crystalline films. In 11 such stacks drawn at random, a search of twice the effort from another seed found a form over 0.01 J/m² lower once, by 0.08 J/m². The match matters more: Mo(001) | TiN(001) | Mo(001) had about three times the resistance and twice the adhesion with Mo[100] along TiN[110], atom for atom, as with their cube axes aligned, at 8:9 cells.", "limits": "The film has no vacancies or grain boundaries, and its atoms are at rest, so it lacks a real film's own resistivity, and its resistance needn't rise with its thickness. A real liner is often amorphous, off its formula or oxidised. A small repeat has no widely spaced misfit dislocations, and fixes the crystals' orientation and strain."}, "layers_in_r²SCAN": {"lower Rh": {"crystal": "fcc", "surface_cells": 16, "principal_strains_in_the_plane_percent": [-0.5, -0.5], "strain_along_the_normal_percent": 0.3}, "Ti": {"crystal": "hcp", "surface_cells": 13, "principal_strains_in_the_plane_percent": [1.0, 1.0], "height_from_its_lowest_atom_to_its_highest_A": 13.85, "mean_and_largest_distance_of_an_atom_from_its_crystal's_site_A": [0.04, 0.15], "least_angle_between_its_closest_rows_and_those_of_the_crystal_below_deg": 14}, "upper Rh": {"crystal": "fcc", "surface_cells": 16, "principal_strains_in_the_plane_percent": [-0.5, -0.5], "strain_along_the_normal_percent": 0.3, "least_angle_between_its_closest_rows_and_those_of_the_crystal_below_deg": 14, "orientation": "the lower lead's, turned by 180° about the normal"}, "atoms_added_to_the_lower_and_the_upper_lead's_perfect_face": [0, 0]}, "resistance": {"by_method": {"r²SCAN": {"specific_resistance_fOhm_m2": 3.63, "conductance_per_fOhm_m2": 0.2453, "perfect_crystal's_ballistic_conductance_per_fOhm_m2": 2.22, "percent_of_channels_reflected": 89.0, "change_in_the_resistance_on_every_other_k_point_percent": 0.3}, "PBEsol": {"specific_resistance_fOhm_m2": 3.24, "conductance_per_fOhm_m2": 0.2709, "perfect_crystal's_ballistic_conductance_per_fOhm_m2": 2.22, "percent_of_channels_reflected": 87.8, "change_in_the_resistance_on_every_other_k_point_percent": 2.1}, "LAK": {"specific_resistance_fOhm_m2": 4.06, "conductance_per_fOhm_m2": 0.2218, "perfect_crystal's_ballistic_conductance_per_fOhm_m2": 2.23, "percent_of_channels_reflected": 90.1, "change_in_the_resistance_on_every_other_k_point_percent": 0.3}}, "range_across_methods_as_percent_of_their_mean": 22.5, "what_it_adds_to_a_via_of_10_by_10_nm_in_r²SCAN_ohm": 36.3}, "adhesion": {"Ti | upper Rh": {"work_of_adhesion_J_m2": {"r²SCAN": 5.46, "PBEsol": 5.71, "RPBE": 4.7}, "work_functions_of_the_parted_faces_in_r²SCAN_eV": {"lower half": 3.98, "upper half": 5.16}}}, "other_low_forms": [{"r²SCAN_energy_over_the_given_form_J_m2": 0.032, "r²SCAN_specific_resistance_fOhm_m2": 3.69}], "with_copper_for_comparison": {"Cu(111) | 7 atomic planes of Ti(0001) | Cu(111)": {"specific_resistance_fOhm_m2": {"r²SCAN": 6.77, "PBEsol": 6.23, "LAK": 7.18}, "work_of_adhesion_J_m2": {"r²SCAN": 3.38, "PBEsol": 3.66, "RPBE": 2.74}}}, "bonds_and_charges_in_r²SCAN": {"lower Rh | Ti": {"spacing_of_the_two_first_layers_A": 2.1, "their_ranges_of_heights_A": [0.16, 0.07], "pairs_of_the_two_materials": {"Rh-Ti": {"shortest_A": 2.28, "within_3.44_A": {"per_nm2": 48.5, "mean_A": 2.77}}}, "atoms_at_the_interface": {"lower Rh": {"Rh": {"atoms": 16, "mean_hirshfeld_moment_muB": -0.01}}, "Ti": {"Ti": {"atoms": 13, "mean_hirshfeld_moment_muB": 0.0}}}}, "Ti | upper Rh": {"spacing_of_the_two_first_layers_A": 2.1, "their_ranges_of_heights_A": [0.07, 0.16], "pairs_of_the_two_materials": {"Ti-Rh": {"shortest_A": 2.28, "within_3.44_A": {"per_nm2": 48.5, "mean_A": 2.77}}}, "atoms_at_the_interface": {"Ti": {"Ti": {"atoms": 13, "mean_hirshfeld_moment_muB": 0.0}}, "upper Rh": {"Rh": {"atoms": 16, "mean_hirshfeld_moment_muB": -0.01}}}}, "the leads' deeper relaxed planes": {"lower Rh": {"Rh": {"atoms": 32, "mean_hirshfeld_moment_muB": -0.06}}, "upper Rh": {"Rh": {"atoms": 32, "mean_hirshfeld_moment_muB": -0.06}}}}, "notes": ["r²SCAN found moments of up to 0.3 μB in the stack, 1.3 μB in the lower half and 0.4 μB in the upper half, counting the slab's far faces.", "PBEsol found moments of up to 0.4 μB in the lower half, counting the slab's far faces.", "RPBE found moments of up to 1.1 μB in the lower half, counting the slab's far faces."], "structure": {"about": "The relaxed slab. Its first 32 atoms and its next 32 are perfect crystal, which the lower and the upper lead continue.", "cell_A": [[10.6948, 0.0, 0.0], [-5.3474, 9.262, 0.0], [0.0, 0.0, 49.0]], "atoms_A": [["Rh", 5.347, 3.087, 8.7], ["Rh", 4.011, 5.403, 8.7], ["Rh", 2.674, 7.718, 8.7], ["Rh", 6.684, 0.772, 8.7], ["Rh", 8.021, 3.087, 8.7], ["Rh", 6.684, 5.403, 8.7], ["Rh", 5.347, 7.718, 8.7], ["Rh", 9.358, 0.772, 8.7], ["Rh", 0.0, 3.087, 8.7], ["Rh", -1.337, 5.403, 8.7], ["Rh", -2.674, 7.718, 8.7], ["Rh", 1.337, 0.772, 8.7], ["Rh", 2.674, 3.087, 8.7], ["Rh", 1.337, 5.403, 8.7], ["Rh", 0.0, 7.718, 8.7], ["Rh", 4.011, 0.772, 8.7], ["Rh", 4.011, 3.859, 6.5], ["Rh", 2.674, 6.175, 6.5], ["Rh", 1.337, 8.49, 6.5], ["Rh", 5.347, 1.544, 6.5], ["Rh", 6.684, 3.859, 6.5], ["Rh", 5.347, 6.175, 6.5], ["Rh", 4.011, 8.49, 6.5], ["Rh", 8.021, 1.544, 6.5], ["Rh", -1.337, 3.859, 6.5], ["Rh", -2.674, 6.175, 6.5], ["Rh", -4.011, 8.49, 6.5], ["Rh", 0.0, 1.544, 6.5], ["Rh", 1.337, 3.859, 6.5], ["Rh", 0.0, 6.175, 6.5], ["Rh", -1.337, 8.49, 6.5], ["Rh", 2.674, 1.544, 6.5], ["Rh", 3.078, 6.305, 39.993], ["Rh", 4.415, 3.99, 39.993], ["Rh", 5.752, 1.674, 39.993], ["Rh", 1.741, 8.621, 39.993], ["Rh", 0.404, 6.305, 39.993], ["Rh", 1.741, 3.99, 39.993], ["Rh", 3.078, 1.674, 39.993], ["Rh", -0.932, 8.621, 39.993], ["Rh", -2.269, 6.305, 39.993], ["Rh", -0.932, 3.99, 39.993], ["Rh", 0.404, 1.674, 39.993], ["Rh", -3.606, 8.621, 39.993], ["Rh", 5.752, 6.305, 39.993], ["Rh", 7.089, 3.99, 39.993], ["Rh", 8.426, 1.674, 39.993], ["Rh", 4.415, 8.621, 39.993], ["Rh", 1.741, 7.077, 42.193], ["Rh", 3.078, 4.762, 42.193], ["Rh", 4.415, 2.446, 42.193], ["Rh", 5.752, 0.131, 42.193], ["Rh", -0.932, 7.077, 42.193], ["Rh", 0.404, 4.762, 42.193], ["Rh", 1.741, 2.446, 42.193], ["Rh", 3.078, 0.131, 42.193], ["Rh", -3.606, 7.077, 42.193], ["Rh", -2.269, 4.762, 42.193], ["Rh", -0.932, 2.446, 42.193], ["Rh", 0.404, 0.131, 42.193], ["Rh", 4.415, 7.077, 42.193], ["Rh", 5.752, 4.762, 42.193], ["Rh", 7.089, 2.446, 42.193], ["Rh", 8.426, 0.131, 42.193], ["Rh", 9.322, 0.856, 15.342], ["Rh", 7.929, 3.061, 15.371], ["Rh", 6.682, 5.405, 15.402], ["Rh", 5.39, 7.794, 15.378], ["Rh", 1.323, 0.803, 15.384], ["Rh", 0.031, 3.087, 15.383], ["Rh", -1.295, 5.332, 15.38], ["Rh", -2.604, 7.657, 15.374], ["Rh", 3.961, 0.701, 15.344], ["Rh", 2.654, 3.061, 15.384], ["Rh", 1.425, 5.392, 15.344], ["Rh", 0.069, 7.655, 15.257], ["Rh", 6.6, 0.748, 15.243], ["Rh", 5.261, 3.083, 15.375], ["Rh", 4.03, 5.493, 15.375], ["Rh", 2.7, 7.807, 15.253], ["Rh", 7.986, 1.554, 13.056], ["Rh", 6.661, 3.869, 13.08], ["Rh", 5.364, 6.19, 13.081], ["Rh", 4.037, 8.514, 13.056], ["Rh", -0.006, 1.554, 13.086], ["Rh", -1.36, 3.848, 13.084], ["Rh", -2.673, 6.152, 13.08], ["Rh", -3.991, 8.479, 13.085], ["Rh", 2.667, 1.534, 13.087], ["Rh", 1.345, 3.86, 13.087], ["Rh", 0.003, 6.14, 13.058], ["Rh", -1.331, 8.456, 13.059], ["Rh", 5.312, 1.555, 13.055], ["Rh", 4.008, 3.884, 13.085], ["Rh", 2.696, 6.199, 13.06], ["Rh", 1.336, 8.489, 13.02], ["Rh", 6.669, 2.318, 10.868], ["Rh", 5.341, 4.637, 10.874], ["Rh", 4.018, 6.956, 10.869], ["Rh", 8.02, 0.005, 10.86], ["Rh", -1.344, 2.314, 10.873], ["Rh", -2.679, 4.624, 10.874], ["Rh", -4.006, 6.946, 10.874], ["Rh", 0.007, 0.006, 10.874], ["Rh", 1.334, 2.315, 10.878], ["Rh", -0.002, 4.62, 10.875], ["Rh", -1.335, 6.933, 10.868], ["Rh", 2.676, -0.004, 10.874], ["Rh", 3.998, 2.32, 10.875], ["Rh", 2.672, 4.636, 10.874], ["Rh", 1.339, 6.942, 10.862], ["Rh", 5.34, -0.003, 10.861], ["Ti", 0.405, 5.209, 17.448], ["Ti", -2.436, 5.937, 17.452], ["Ti", 5.409, 6.518, 17.453], ["Ti", 2.504, 7.168, 17.435], ["Ti", -0.428, 8.125, 17.436], ["Ti", -3.274, 8.757, 17.424], ["Ti", 9.971, 0.076, 17.449], ["Ti", 7.22, 0.926, 17.434], ["Ti", 4.274, 1.667, 17.452], ["Ti", 1.318, 2.318, 17.497], ["Ti", -1.498, 3.076, 17.424], ["Ti", 6.332, 3.763, 17.449], ["Ti", 3.385, 4.382, 17.425], ["Ti", 2.149, 5.597, 19.747], ["Ti", -0.732, 6.38, 19.718], ["Ti", -3.636, 7.084, 19.713], ["Ti", 4.17, 7.773, 19.72], ["Ti", 1.317, 8.492, 19.689], ["Ti", -1.606, 9.22, 19.748], ["Ti", 0.888, 0.644, 19.752], ["Ti", 8.759, 1.4, 19.744], ["Ti", 5.86, 2.064, 19.717], ["Ti", 2.98, 2.784, 19.755], ["Ti", 0.082, 3.528, 19.754], ["Ti", 7.92, 4.223, 19.714], ["Ti", 5.014, 4.907, 19.714], ["Ti", 0.49, 5.17, 22.059], ["Ti", -2.383, 5.888, 22.048], ["Ti", 5.428, 6.589, 22.048], ["Ti", 2.543, 7.303, 22.039], ["Ti", -0.325, 8.023, 22.039], ["Ti", -3.209, 8.731, 22.064], ["Ti", 9.958, 0.176, 22.056], ["Ti", 7.083, 0.887, 22.032], ["Ti", 4.202, 1.608, 22.057], ["Ti", 1.318, 2.317, 22.064], ["Ti", -1.56, 3.03, 22.063], ["Ti", 6.256, 3.74, 22.047], ["Ti", 3.372, 4.456, 22.065], ["Ti", 2.134, 5.647, 24.357], ["Ti", -0.746, 6.357, 24.346], ["Ti", -3.625, 7.068, 24.347], ["Ti", 4.197, 7.775, 24.337], ["Ti", 1.312, 8.498, 24.334], ["Ti", -1.564, 9.202, 24.347], ["Ti", 0.906, 0.66, 24.356], ["Ti", 8.715, 1.362, 24.345], ["Ti", 5.851, 2.083, 24.336], ["Ti", 2.961, 2.795, 24.356], ["Ti", 0.091, 3.506, 24.357], ["Ti", 7.898, 4.229, 24.336], ["Ti", 5.02, 4.934, 24.346], ["Ti", 0.488, 5.167, 26.646], ["Ti", -2.393, 5.88, 26.651], ["Ti", 5.433, 6.6, 26.651], ["Ti", 2.552, 7.31, 26.629], ["Ti", -0.325, 8.011, 26.635], ["Ti", -3.2, 8.723, 26.655], ["Ti", 9.961, 0.182, 26.637], ["Ti", 7.074, 0.892, 26.63], ["Ti", 4.201, 1.605, 26.63], ["Ti", 1.322, 2.314, 26.65], ["Ti", -1.564, 3.029, 26.629], ["Ti", 6.25, 3.745, 26.634], ["Ti", 3.376, 4.461, 26.645], ["Ti", 2.123, 5.659, 28.979], ["Ti", -0.767, 6.349, 28.973], ["Ti", -3.62, 7.068, 29.001], ["Ti", 4.152, 7.796, 28.946], ["Ti", 1.298, 8.481, 28.94], ["Ti", -1.526, 9.236, 28.947], ["Ti", 0.925, 0.638, 28.975], ["Ti", 8.739, 1.36, 28.939], ["Ti", 5.841, 2.103, 28.939], ["Ti", 2.985, 2.8, 28.979], ["Ti", 0.078, 3.483, 28.98], ["Ti", 7.909, 4.172, 28.944], ["Ti", 5.026, 4.956, 28.973], ["Ti", 0.472, 5.095, 31.24], ["Ti", -2.431, 5.742, 31.256], ["Ti", 5.33, 6.699, 31.257], ["Ti", 2.483, 7.335, 31.268], ["Ti", -0.315, 7.915, 31.244], ["Ti", -3.064, 8.76, 31.258], ["Ti", 10.035, 0.245, 31.242], ["Ti", 7.076, 0.893, 31.196], ["Ti", 4.259, 1.652, 31.268], ["Ti", 1.396, 2.338, 31.244], ["Ti", -1.551, 2.959, 31.269], ["Ti", 6.164, 3.782, 31.242], ["Ti", 3.321, 4.513, 31.241], ["Rh", 7.176, 3.98, 33.347], ["Rh", 8.405, 1.648, 33.31], ["Rh", 4.364, 8.549, 33.35], ["Rh", 5.82, 6.244, 33.44], ["Rh", 4.459, 3.919, 33.313], ["Rh", 5.783, 1.673, 33.309], ["Rh", 1.727, 8.65, 33.308], ["Rh", 3.148, 6.242, 33.32], ["Rh", 1.739, 3.99, 33.291], ["Rh", 2.988, 1.647, 33.321], ["Rh", -0.967, 8.705, 33.35], ["Rh", 0.448, 6.379, 33.314], ["Rh", -0.914, 4.081, 33.318], ["Rh", 0.318, 1.671, 33.318], ["Rh", -3.691, 8.599, 33.448], ["Rh", -2.244, 6.396, 33.436], ["Rh", 5.755, 4.727, 35.635], ["Rh", 7.097, 2.448, 35.606], ["Rh", 8.419, 0.121, 35.607], ["Rh", 4.421, 7.043, 35.635], ["Rh", 3.079, 4.739, 35.613], ["Rh", 4.392, 2.435, 35.608], ["Rh", 5.746, 0.141, 35.607], ["Rh", 1.761, 7.065, 35.608], ["Rh", 0.42, 4.776, 35.612], ["Rh", 1.718, 2.456, 35.613], ["Rh", 3.044, 0.141, 35.636], ["Rh", -0.906, 7.101, 35.636], ["Rh", -2.247, 4.786, 35.633], ["Rh", -0.935, 2.471, 35.608], ["Rh", 0.368, 0.143, 35.638], ["Rh", -3.607, 7.077, 35.672], ["Rh", 4.417, 5.52, 37.825], ["Rh", 5.75, 3.207, 37.818], ["Rh", 7.086, 0.902, 37.815], ["Rh", 3.08, 7.845, 37.82], ["Rh", 1.746, 5.533, 37.819], ["Rh", 3.073, 3.211, 37.819], ["Rh", 4.408, 0.901, 37.82], ["Rh", 0.411, 7.855, 37.818], ["Rh", -0.925, 5.543, 37.824], ["Rh", 0.398, 3.223, 37.819], ["Rh", 1.726, 0.905, 37.825], ["Rh", -2.27, 7.854, 37.833], ["Rh", 7.091, 5.529, 37.832], ["Rh", 8.424, 3.223, 37.819], ["Rh", 9.75, 0.907, 37.818], ["Rh", 5.745, 7.846, 37.832]]}, "run_times": ["r²SCAN relaxation of a bulk crystal, in our DFT code, 2 runs (1 to 2 atoms): 4 to 5 s each on 8 vCPUs (AMD EPYC).", "r²SCAN relaxation of the bulk crystals on their common plane lattice, in our DFT code (1 atoms): 22 s on 8 vCPUs (AMD EPYC).", "search for the stack's forms with the learned potentials PET-MAD-XS and PET-MAD, 2 runs (251 atoms): 1,495 to 1,516 s each on 16 vCPUs (AMD EPYC).", "r²SCAN relaxation of the stack, in our DFT code, 6 runs (247 to 251 atoms): 41 to 101 s each on one H100.", "r²SCAN single point of a strained bulk crystal, in our DFT code (1 atoms): 17 s on 8 vCPUs (AMD EPYC).", "r²SCAN single point, in our DFT code, 4 runs (171 to 251 atoms): 386 to 618 s each on one H100.", "r²SCAN relaxation of one of the parted halves, in our DFT code (171 atoms): 28 s on one H100.", "r²SCAN relaxation of one of the parted halves, in our DFT code (171 atoms): 2,580 s on 60 vCPUs (AMD EPYC).", "PBEsol relaxation of a bulk crystal, in our DFT code (1 atoms): 9 s on 8 vCPUs (AMD EPYC).", "PBEsol single point, in our DFT code, 3 runs (80 to 251 atoms): 20 to 81 s each on one H100.", "RPBE relaxation of a bulk crystal, in our DFT code (1 atoms): 6 s on 8 vCPUs (AMD EPYC).", "RPBE single point, in our DFT code, 3 runs (80 to 251 atoms): 34 to 71 s each on one H100.", "r²SCAN relaxation of one of the parted halves, in our DFT code (80 atoms): 392 s on 16 vCPUs (Intel Xeon).", "r²SCAN single point, in our DFT code (80 atoms): 6,381 s on 16 vCPUs (Intel Xeon 6975P-C).", "r²SCAN transmission in our DFT code, 2 runs (411 atoms): 277 to 286 s each on one H100.", "PBEsol transmission in our DFT code (411 atoms): 220 s on one H100.", "LAK transmission in our DFT code (411 atoms): 341 s on one H100."]}